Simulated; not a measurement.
{"formula": "Ba2PtAl2", "space_group": "R-3m", "property": "magnetic ground state among collinear orders", "method": {"name": "r²SCAN", "program": "dft", "known_error": "On metals with no moment on V to Ni or in an f shell in our tests, it told rightly whether a magnet has a net moment or is an antiferromagnet in 4 of 7, gave moments to 7 of 18 that have no magnetic order, and made weak magnets' moments several times too large. Its competing phases and elements may have used any of our builds. Put on one zero, their energies agreed within 0.13 meV per atom in nine of ten, but about one magnetic run in fifty ended in another state."}, "notes": ["The moments are spins alone, and a site's is that within a sphere whose radius is about 0.4 of its atom's shortest bond.", "The values leave out spin–orbit coupling."], "caution": "Some of these results are doubtful; see the notes after them.", "structure": {"cell": {"a": 4.328, "c": 30.791}, "sites": [["Ba", "6c", 0, 0, 0.4294], ["Pt", "3a", 0, 0, 0], ["Al", "6c", 0, 0, 0.315]], "relaxed_in": "r²SCAN", "starting_structure": "a calculated one from the Alexandria database"}, "values": {"magnetic_order": "antiferromagnetic", "kind_of_order_is_decided_in_this_method": true, "net_moment_μB_per_formula_unit": 0.0, "site_moments_μB": {"Ba": [0.12, -0.12], "Pt": [0.11, -0.11], "Al": [0.06, -0.06]}, "list_of_orders": [{"order": "the ground state's order (spins opposed in none of the Ba–Ba pairs at 4.33 Å and all at 4.35 Å)", "energy_meV_per_magnetic_atom": -4.3}, {"order": "parallel spins", "energy_meV_per_magnetic_atom": 0}, {"order": "spins opposed in 1/3 of the Al–Al pairs at 2.74 Å, 2/3 of the Ba–Ba pairs at 4.33 Å and none at 4.35 Å", "energy_meV_per_magnetic_atom": 44}]}, "ground_state": {"method": "r²SCAN", "program": "dft", "energy_above_hull_meV_per_atom": null}, "notes_on_the_results": {"notes": ["By their coarse meshes of k-points, the list's energies can be several meV off.", "Spins are parallel out to 8.66 Å, and opposed in all of the Pt–Pt pairs at 10.56 Å and in all at 11.42 Å. Each spin is spread over several atoms or lies between them. The spin density's absolute value adds up to 1.50 μB per formula unit, and the moments within atomic spheres, without their signs, to 0.45. The state that counts as parallel spins has a net moment of 1.01 μB per formula unit, though part of that state's own spin density is opposed, so that its absolute value adds up to 1.41. DFT often gives a metal weak moments that the real one lacks, so this one's may not be real.", "This is the lowest state found from 13 collinear starts. The list's distances and energies, per Pt, are from rougher runs with fewer k-points, on the structure relaxed from parallel spins. With the full k-points, and relaxed only where that promised a gain, this state lies 12.4 meV per Pt below parallel spins. Relaxing this order promised next to no gain, so its structure is the one to which the parallel start relaxed. Most of the moment lies outside the spheres of the atoms that count as magnetic, so these energies aren't couplings between those atoms' spins. The list leaves out the starts that lost their opposed spins, or that were compared only on other k-points, and some higher states. On the structure relaxed from parallel spins, this order lies 12.4 meV per Pt below them with the full k-points, and 12.7 below them with a finer mesh.", "In a separate calculation of its elastic constants at 0 K, a strain lowered the structure's energy, so it came out mechanically unstable. These values are for it undistorted. That separate calculation had parallel spins, on the nearly identical structure to which they relax."]}}